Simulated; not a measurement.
{"formula": "SrMg2(AsO4)2", "space_group": "P-1", "property": "relaxed structure and formation energy", "method": {"name": "r²SCAN", "program": "dft", "known_error": "On oxides and halides in our tests, it missed measured formation enthalpies by 0.07 eV per atom and volumes by 1% on average. Its competing phases and elements may have used any of our builds. Put on one zero, their energies agreed within 0.13 meV per atom in nine of ten, but about one magnetic run in fifty ended in another state."}, "notes": ["A learned potential took the relaxation's first steps, and DFT finished it. No distortion of lower symmetry was looked for, except any that an order of spins or orbitals brings, so the crystal may be unstable against one.", "The hull is built from a list of measured and predicted phases of these elements, in the same method. Most of those were relaxed by a learned potential and then loosely by DFT, which in a few left the potential's cell as it was.", "A label such as Mg1 counts that element's sites, in the structure's order.", "The formation energy is relative to fcc Sr (ferromagnetic in r²SCAN, unlike the real metal; the moments lower that metal by about 8 meV per Sr atom), hcp Mg, black As (not its usual form) and O₂ molecules.", "Our list of phases has no other structure of this formula, so none was compared.", "The gap in r²SCAN is typically 20 to 30% too narrow, by our tests."], "structure": {"cell": {"a": 5.64, "b": 7.094, "c": 9.41, "alpha": 111.51, "beta": 100.95, "gamma": 98.58}, "sites": [["Sr", "2i", 0.2487, 0.2, 0.447], ["Mg", "2i", 0.1358, 0.8567, 0.0582], ["Mg", "2i", 0.4812, 0.3876, 0.1606], ["As", "2i", 0.103, 0.5779, 0.2579], ["As", "2i", 0.3455, 0.0238, 0.8019], ["O", "2i", 0.105, 0.9461, 0.8685], ["O", "2i", 0.1218, 0.399, 0.0833], ["O", "2i", 0.1562, 0.8178, 0.2614], ["O", "2i", 0.1706, 0.475, 0.7004], ["O", "2i", 0.2385, 0.9913, 0.6152], ["O", "2i", 0.3472, 0.5448, 0.3758], ["O", "2i", 0.4383, 0.1215, 0.1931], ["O", "2i", 0.4782, 0.7379, 0.0623]], "relaxed_in": "r²SCAN", "before_relaxation": {"source": "a guess, made by putting other elements into another crystal's structure, and relaxing or resizing it with learned potentials", "space_group": "P-1", "cell": {"a": 5.625, "b": 7.134, "c": 9.446, "alpha": 111.75, "beta": 100.94, "gamma": 98.55}, "sites": [["Sr", "2i", 0.2463, 0.2, 0.4471], ["Mg", "2i", 0.1353, 0.856, 0.0584], ["Mg", "2i", 0.482, 0.3837, 0.163], ["As", "2i", 0.1053, 0.5773, 0.2583], ["As", "2i", 0.3465, 0.0249, 0.803], ["O", "2i", 0.1046, 0.9469, 0.8686], ["O", "2i", 0.1237, 0.3983, 0.0839], ["O", "2i", 0.1598, 0.8167, 0.2622], ["O", "2i", 0.1685, 0.4764, 0.6995], ["O", "2i", 0.2383, 0.9967, 0.6181], ["O", "2i", 0.3492, 0.5439, 0.3763], ["O", "2i", 0.4376, 0.1217, 0.1962], ["O", "2i", 0.4736, 0.741, 0.0579]]}}, "values": {"formation_energy_eV_per_atom": -2.334, "energy_above_hull_meV_per_atom": 0, "cohesive_energy_eV_per_atom": 4.92, "band_gap_eV": 4.46, "gap_is_direct": false, "least_direct_gap_eV": 4.48, "density_g_per_cm3": 4.12, "volume_Å3_per_atom": 12.84, "magnetic_order": "none", "dimensions_of_bonding": 3, "is_polar": false, "nearest_neighbours_Å": {"As–O": 1.66, "Mg–O": 1.97, "Sr–O": 2.52}, "neighbours": {"Sr": "8 O at 2.52 to 2.96 Å [1 more O at 3.43 Å]", "Mg1": "6 O at 1.97 to 2.22 Å [MgO₆ octahedron, uneven bonds, angles 74 to 103°]", "Mg2": "5 O at 2.01 to 2.26 Å [distorted MgO₅ square pyramid; 1 more O at 2.95 Å]", "As1 and As2": "4 O at 1.66 to 1.71 Å [AsO₄ tetrahedron, angles 97 to 119°]", "O1 and O7": "1 As at 1.70 to 1.71 Å, 2 Mg at 2.01 to 2.13 Å and 1 Sr at 2.71 to 2.96 Å", "O2 and O8": "1 As at 1.70 to 1.71 Å and 2 Mg at 1.97 to 2.22 Å", "O3 and O4": "1 As at 1.67 to 1.69 Å, 1 Mg at 2.01 Å and 1 Sr at 2.54 to 2.63 Å", "O5": "1 As at 1.66 Å and 2 Sr at 2.54 and 2.73 Å", "O6": "1 As at 1.70 Å, 1 Mg at 2.26 Å and 2 Sr at 2.52 and 2.77 Å"}, "shortest_distances_of_other_pairs_Å": {"Mg–Mg": 3.1, "Sr–Mg": 3.44}, "lowest_mixture_of_other_formulas": [{"formula": "Mg3(AsO4)2", "space_group": "I-4", "share_of_atoms": 0.667, "formation_energy_eV_per_atom": -2.233, "structure_is_from": "the Materials Project"}, {"formula": "Sr3(AsO4)2", "space_group": "R-3m", "share_of_atoms": 0.333, "formation_energy_eV_per_atom": -2.519, "structure_is_from": "the Materials Project"}], "energy_above_that_mixture_meV_per_atom": -5}, "notes_on_the_results": {"notes": ["Through its 8 O, Sr shares a face with 1 Mg, edges with 2 Sr, 2 Mg and 1 As, and corners with 1 Mg and 6 As. Through its 6 O, Mg1 shares a face with 1 Sr, edges with 1 Mg and 1 As, and corners with 1 Sr, 3 Mg (Mg–O–Mg 110 to 124°) and 4 As. Through its 5 O, Mg2 shares edges with 2 Sr and 1 As, and corners with 3 Mg (Mg–O–Mg 110 to 124°) and 3 As. Through its 4 O, As1 shares an edge with 1 Mg, and corners with 4 Sr and 3 Mg. Through its 4 O, As2 shares edges with 1 Sr and 1 Mg, and corners with 2 Sr and 4 Mg.", "The relaxed crystal is itself among the listed phases, one built by analogy with a form of SrCo₂As₂O₈.", "No moments survive from a start with parallel spins.", "The band gap is indirect, from a point near k = (0.16, 0, −0.52) to Γ. The least direct gap lies at Γ. Here k is in the reciprocal axes of the conventional cell."]}, "run_times": {"relaxation_and_ground_state": ["The learned potential PET-MAD, first guess at the structure, which DFT may not use (26 atoms): 26 s on 4 vCPUs (AMD EPYC).", "r²SCAN single point, 2 runs (26 atoms): 14 s (36 k-points, spin-polarised) and 17 s (140 k-points) on 16 vCPUs (AMD EPYC).", "r²SCAN relaxation (26 atoms, 36 k-points, 5 steps): 13 s on 16 vCPUs (AMD EPYC).", "r²SCAN single point with band energies, 2 runs (26 atoms, 36 k-points): 12 s (bands at 38 k-points) and 21 s (bands at 117 k-points) on 16 vCPUs (AMD EPYC).", "Together these used 22 vCPU-minutes."]}}